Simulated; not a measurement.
{"formula": "CaMgAu2Ga", "space_group": "I-4m2", "property": "Bader charges", "method": {"name": "r²SCAN, with Bader's analysis of the density", "program": "our DFT code", "known_error": "In our tests on over 100 crystals, our DFT code's and VASP's mean charges of an element differed by 0.01 e in the median, and by about 0.3 e at most, in perchlorates, where our DFT code's match a calculation with all the electrons."}, "notes": ["A Bader charge is not an oxidation state: in a salt it's usually smaller, and in an alloy it also counts how the atoms share the space.", "Our own script averages the atoms' charges, and gives any maximum of the density on a bond between two like atoms of a non-metal or metalloid to those atoms.", "Electrons between the atoms, as in an electride, count as an atom's unless the density has a maximum there.", "The values leave out spin–orbit coupling."], "structure": {"cell": {"a": 4.155, "c": 12.208}, "sites": [["Ca", "2a", 0, 0, 0], ["Mg", "2c", 0, 0.5, 0.25], ["Au", "4e", 0, 0, 0.3878], ["Ga", "2d", 0, 0.5, 0.75]], "relaxed_in": "r²SCAN", "starting_structure": "a calculated one from the Alexandria database"}, "values": {"mean_charges_e": {"Ca": 1.46, "Mg": 1.56, "Au": -1.54, "Ga": 0.07}, "mean_basin_volumes_Å3": {"Ca": 14.6, "Mg": 6.3, "Au": 32.4, "Ga": 19.8}}, "ground_state": {"method": "r²SCAN", "program": "our DFT code", "energy_above_hull_meV_per_atom": 69, "magnetic_order": "none"}, "run_times": {"this_property": ["Our DFT code, r²SCAN single point with Bader charges (5 atoms, 800 k-points): 21 s on 4 vCPUs (AMD EPYC)."]}}